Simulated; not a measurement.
{"formula": "NiIr", "space_group": "C2/m", "property": "surface energy and work function", "of": {"face": "(1 1 1)", "termination": "NiIr, with NiIr at 2.14 Å beneath it as cut"}, "method": {"name": "r²SCAN on a slab", "program": "dft", "known_error": "In our r²SCAN tests, work functions were 0.2 eV too low on average and up to 0.7 (37 faces of 16 crystals), and five elements' mean surface energies within 21% of measurement; compounds' are untested."}, "notes": ["The slab has no spin, so any moment that Ni would take up at the face is left out.", "The surface stress is rough: in our test on one face of a metal, it went from 0.8 to 1.9 N/m with the mesh and the thickness.", "The slab is bare and stoichiometric. A learned potential (PET-OMat) chose its cut and starting positions, from which r²SCAN relaxed it. A reconstruction may have been missed, and no other thickness was tried.", "The values leave out spin–orbit coupling."], "structure": {"cell": {"a": 8.653, "b": 2.677, "c": 4.375, "beta": 100.74}, "sites": [["Ni", "4i", 0.1258, 0, 0.3843], ["Ir", "4i", 0.3752, 0, 0.1208]], "relaxed_in": "r²SCAN", "starting_structure": "a calculated one from the Alexandria database", "slab": {"atoms": 28, "thickness_A": 15.0, "surface_cell": {"a": 4.53, "b": 5.13, "gamma": 90.1}}}, "values": {"surface_energy_J_per_m2": 2.34, "work_function_eV": 5.39, "tensile_surface_stress_averaged_over_directions_N_per_m": 3.8, "outer_atoms_move_out_from_slab_middle_A": {"Ni": -0.04, "Ir": -0.05}}, "ground_state": {"method": "r²SCAN", "program": "dft", "energy_above_hull_meV_per_atom": 27, "magnetic_order": "none"}, "notes_on_the_results": {"notes": ["The cut breaks 25.8 Ni–Ir (2.55 to 2.63 Å), 12.9 Ir–Ir (2.60 to 2.68 Å) and 12.9 Ni–Ni (2.57 to 2.68 Å) bonds per nm², for the two new faces together.", "The remaining notes are on the crystal's structure and ground state.", "The crystal lies 27 meV per atom above another structure of this formula, one from Alexandria in space group I4_1/amd."]}, "run_times": {"this_property": ["The learned potential PET-OMat, first guess at the structure, which DFT may not use (4 atoms): 9 s on 4 vCPUs (AMD EPYC).", "The learned potential PET-OMat, screening and relaxations of candidate slabs, 3 runs (at most 112 atoms): from 29 s (1 face) to 62 s (13 faces) on 16 vCPUs, summing to 2.1 min.", "r²SCAN relaxation in a fixed cell, 4 runs (cell with vacuum): from 28 s (16 atoms, 112 k-points, 4 steps) to 88 s (28 atoms, 64 k-points, 4 steps) on 16 vCPUs (Intel Xeon), summing to 3.3 min.", "r²SCAN single point, 7 runs: from 26 s (16 atoms, 273 k-points, cell with vacuum) to 1.7 min (28 atoms, 132 k-points, cell with vacuum) on 16 vCPUs (Intel Xeon), summing to 5.4 min.", "Together these used 2.9 vCPU-hours.", "These runs were for 4 cuts of its faces together."]}}